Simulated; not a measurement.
{"formula": "LaYZn2As2O2", "space_group": "P4mm", "property": "point defect", "of": {"defect": "Se on As's site", "site": ["As", "1a", 0, 0, 0.456]}, "method": {"name": "HSE06 supercell at one k-point, with the atoms held where r²SCAN left them after a search in PBEsol, and corrected for its size", "program": "VASP 6.6.1, with our DFT code for the band gap and the permittivities, and pydefect 0.10.1 for the correction"}, "notes": ["Charges from +1 to −1 were calculated, in a supercell of 64 atoms whose images lie 11.4 Å apart. There, at one mean-value k-point, away from Γ, VASP relaxed twelve defect structures with PBEsol, and then, with r²SCAN, the best at each charge that the defect held. A relaxation stops, often at its first step in the second functional, once it is predicted to gain under 4 meV more in the first or 8 meV in the second, and that gain is counted. One that runs out of steps may have up to 50 meV left. The size correction (after Kumagai and Oba) uses a static permittivity of 19 to 28 by axis. Of two sites it is on the one that is lowest at a charge of +1, by 0.04 eV in PBEsol. Its other charges were started only there, and on another site its levels may differ.", "Only the nearest neighbours are listed, so longer bonds may be left out.", "A shallow level's depth isn't the hybrid's own, since the model takes its mass and permittivity from the study in r²SCAN.", "The remaining notes are on the crystal's structure and ground state.", "The gap in r²SCAN is typically 20 to 30% too narrow, by our tests."], "caution": "Some of these results are doubtful; see the notes after them.", "values": {"host_band_gap_eV": 1.57, "stable_charges": [1, 0], "transition_levels": [{"charges": "+1/0", "above_valence_band_eV": 1.57, "below_conduction_band_eV": 0.0, "kind": "shallow donor"}]}, "structure": {"cell": {"a": 4.014, "c": 9.005}, "sites": [["La", "1a", 0, 0, 0], ["Y", "1b", 0.5, 0.5, 0.2555], ["Zn", "2c", 0.5, 0, 0.6294], ["As", "1a", 0, 0, 0.456], ["As", "1b", 0.5, 0.5, 0.8042], ["O", "2c", 0.5, 0, 0.1415]], "relaxed_in": "r²SCAN", "starting_structure": "a calculated one from the Open Quantum Materials Database"}, "ground_state": {"method": "r²SCAN", "program": "our DFT code", "energy_above_hull_meV_per_atom": 10, "magnetic_order": "none"}, "notes_on_the_results": {"notes": ["VASP then ran HSE06 on four of the defect's structures and on the perfect cell, with the atoms held. Those are the states that were stable in r²SCAN or might become so, and the hybrid hasn't tested any other charge. The valence-band top is the perfect cell's highest level, moved by r²SCAN's step from its k-point to the true top, and the gap of 1.6 eV is HSE06's by our DFT code.", "As the Fermi level rises through the gap, the defect's charge goes from +1 to 0. (+1/0) is shallow: no deeper state of its electron was found, and a hydrogen-like model with a calculated band mass of 0.27 free-electron masses binds it by under 0.01 eV. No negative state was found to be stable in the gap (though the crossing (+1/−1) lies only 0.07 eV inside the conduction band).", "Counting from the valence-band top, the study from r²SCAN's energies, in the same gap, has (+1/0) shallow, under 0.01 eV from the conduction-band bottom by a hydrogen-like model.", "At a charge of +1, it has 4 Zn at 2.61 to 2.64 Å and 4 Y at 3.43 Å, where As had 4 Zn at 2.54 Å and 4 Y at 3.36 Å.", "These further numbers aren't settled. Another state at a charge of 0 isn't counted, since some of the charge is in a band. If it is counted, then by HSE06's own states, at +1, 0 and −1, (+1/0) lies 0.14 eV inside the conduction band. The energy of so spread an electron depends on the cell. At its one k-point, the perfect crystal's lowest empty level lies 0.41 eV above the conduction-band bottom, and the electron gains up to 0.11 eV by exchange with itself."], "on_the_method": {"known_error": "Twenty donors' levels were 0.13 eV from measured ones on average, but the eight deeper than 0.1 eV were 0.3 off and the worst 1.2."}}, "run_times": {"this_property": ["Our DFT code, r²SCAN single point (8 atoms, 64 k-points): 22 s on 4 vCPUs (Intel Xeon).", "Our DFT code, HSE06 single point with band energies (8 atoms, 147 k-points, bands at 1 k-point): 1.8 min on 16 vCPUs (Intel Xeon).", "Our DFT code, r²SCAN single point with band energies (8 atoms, 128 k-points, bands at 4 k-points): 14 s on 4 vCPUs (Intel Xeon).", "Our DFT code, r²SCAN DFPT Γ-point phonons, permittivity and Born charges with their ground state (8 atoms, 144 k-points, 486-point k-mesh for the density and further k-points of its own for the field's response): 90 s on 16 vCPUs (Intel Xeon).", "pydefect, finite-size charge corrections, 13 runs: 1 to 4 s each on 4 vCPUs, summing to 21 s.", "Its runs, timed or not, include those on the perfect crystal, and the semilocal search for the defect's structures."]}}